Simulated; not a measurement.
{"formula": "ZnCr2O4", "space_group": "Fd-3m", "property": "the elastic constants, and the bulk, shear and Young's moduli, in a hybrid", "method": {"name": "small strains in a hybrid, starting from the crystal as relaxed in B3LYP", "program": "dft", "run_in": "B3LYP", "as_run": ["The DFT code strained the relaxed crystal in B3LYP. Its stresses aren't corrected for its coarse k-mesh, since r²SCAN may not hold this insulator's state."], "in_general": "The crystal is strained slightly along each independent direction, in the hybrid that relaxed it and its own magnetic order. Each cell's atoms are relaxed on a coarse k-mesh, and r²SCAN's change of stress on a fine one corrects for that, except in a magnetic or correlated insulator, or where a strain nearly closes r²SCAN's gap. The moduli are Hill's means at 0 K. The DFT code relaxes the crystal and each strained cell's atoms, and gives the stresses. Our own scripts combine them and fit the constants."}, "caution": "Some of these results are doubtful; see the notes after them.", "structure": {"origin_choice": 2, "cell": {"a": 8.395}, "sites": [["Zn", "8a", 0.125, 0.125, 0.125], ["Cr", "16d", 0.5, 0.5, 0.5], ["O", "32e", 0.2619, 0.2619, 0.2619]], "relaxed_in": "B3LYP", "starting_structure": "a measured one from the Crystallography Open Database"}, "values": {"bulk_modulus_in_GPa": 189, "shear_modulus_in_GPa": 86, "Young's_modulus_in_GPa": 223}, "notes_on_the_results": {"notes": ["The DFT code strained the relaxed crystal in B3LYP. Its stresses aren't corrected for its coarse k-mesh, since r²SCAN may not hold this insulator's state.", "Elastic constants in GPa (atoms relaxed under strains of about 1%, averaged over magnetic domains): C₁₁ = 279, C₁₂ = 143, C₄₄ = 99.8.", "A polycrystal, by Hill's mean: bulk modulus 189 GPa, shear modulus 85.5 GPa, Young's modulus 223 GPa, Poisson's ratio 0.30."]}, "run_times": {"this_calculation": ["B3LYP relaxation in a fixed cell for the elastic constants, 5 runs (28 atoms, 32 k-points, spin-polarised): from 2.9 min (1 step) to 18 min (6 steps) on 16 vCPUs (AMD EPYC), summing to 66 min."]}}